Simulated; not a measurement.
{"formula": "TiC", "space_group": "Fm-3m", "property": "the elastic constants, and the bulk, shear and Young's moduli", "method": {"name": "small strains, starting from the crystal as relaxed in LDA", "program": "our DFT code", "run_in": "LDA", "as_run": ["Our DFT code strained the relaxed crystal, in LDA."], "in_general": "The cell is strained slightly along each independent direction, its atoms are relaxed, and the elastic constants are read from the stresses, in the ground state's own method and magnetic order. The moduli are Hill's means for a dense polycrystal at 0 K. They say how a perfect crystal gives at first, and nothing of when it yields or breaks. Our DFT code, VASP or ABINIT gives the forces and stresses, and our own scripts fit the constants to them. Outside our DFT code they also relax the atoms, and they correct VASP's stress for its cutoff."}, "notes": ["Our DFT code strained the relaxed crystal, in LDA."], "structure": {"cell": {"a": 4.261}, "sites": [["Ti", "4a", 0, 0, 0], ["C", "4b", 0.5, 0.5, 0.5]], "relaxed_in": "LDA", "starting_structure": "a measured one from the Crystallography Open Database"}, "values": {"bulk_modulus_in_GPa": 283, "shear_modulus_in_GPa": 199, "Young's_modulus_in_GPa": 483}, "notes_on_the_results": {"notes": ["Elastic constants in GPa (atoms relaxed under strains of about 2%): C₁₁ = 592, C₁₂ = 128, C₄₄ = 179.", "A polycrystal, by Hill's mean: bulk modulus 283 GPa, shear modulus 199 GPa, Young's modulus 483 GPa, Poisson's ratio 0.22."]}, "run_times": {"this_calculation": ["Our DFT code, LDA relaxation in a fixed cell for the elastic constants, 2 runs (2 atoms, 27×27×27 k-mesh, 1 step): 3 to 4 s each on 16 vCPUs."]}}